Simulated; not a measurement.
{"fragment": "Al(C2H5)2(acac)", "formula": "AlC9H17O2", "abbreviations": {"acac": "acetylacetonate, C5H7O2"}, "face": "IrAl(110)", "about": "Part of a network of reactions for the thermal atomic layer deposition of IrAl on itself. The slab was cut from the crystal at rev-vdW-DF2's lattice (a = 3.006 Å), and is 6.5 Å thick, with its lowest 50% of atoms held and Al and Ir outermost. In rev-vdW-DF2 it had the lowest surface energy, by only 1 to 3%, of 8 endings of 5 low-index faces that aren't polar, each in its smallest cell, at chemical potentials midway between those of the film's equilibria with its two neighbouring solids. In rev-vdW-DF2's tests of this slab with Cl, CO and an adatom, a finer k-mesh than the energies' moved an energy of adsorption by up to 0.04 eV (2.2%), a wider cell (where the site was the same) by 0.02 eV (1.0%), and more held layers by 0.08 eV (4.1%), where the percentages are of those energies' mean size.", "method": "Plane-wave PAW DFT. rev-vdW-DF2 made the structures and vibrations, from starts that learned potentials proposed, and r²SCAN+rVV10, optB88-vdW and RPBE are single points on those structures. optB88-vdW is close kin to rev-vdW-DF2, so their agreement shows little, and RPBE has no dispersion, so it binds large fragments too weakly. A star marks what is adsorbed. Each fragment is alone in its cell on a clean face, where a film that grows is crowded and rough. Energies are electronic, with no zero-point energy unless they say so. The slab is Al56Ir56, with its lowest 56 atoms held, in a cell of 1.79 nm² by 27.5 Å, with a dipole correction. Its k-mesh is 2×2 shifted for structures and 2×2 shifted for energies, which are extrapolated from a Gaussian smearing of 0.2 eV. Each energy had a search for lower electronic states. rev-vdW-DF2's also tested for a magnet, and the other methods have spin only where it found one. Free molecules and solids were relaxed in rev-vdW-DF2 too, in cells and meshes of their own, and each method has one cutoff for them and the slab. Atoms count as bonded within 1.22 times the sum of their covalent radii plus 0.1 Å, and hollows of different stacking aren't told apart. Wavenumbers are with the slab held still, so by the reduced mass the stretch of a bond to one of its atoms is too low, by up to about half where that atom is much the lighter.", "search": "The learned potential PET-MAD relaxed 112 starts, which were made by docking it at random sites. It then tried 96 changes to the lowest. Another learned potential relaxed 144 more starts. DFT relaxed 6 of the proposed structures. Its state came from none of those searches' starts, but from a second search or a saddle's descent.", "known_errors": ["Against 9 binding energies of H, O and small molecules on Ru, Rh and Ir, derived from measurements, the mean absolute error was 0.33 eV (29% of the mean size) in rev-vdW-DF2, 0.49 (43%) in r²SCAN+rVV10, 0.33 (29%) in optB88-vdW and 0.29 (25%) in RPBE. In rev-vdW-DF2, all of them were too strong. RPBE's error is mostly that of NH₃ and two alkanes, which it binds too weakly or not at all. In rev-vdW-DF2, 7 differences between them of over 0.2 eV (0.61 on average) were 25% off, and 100% had the right sign. So rev-vdW-DF2 missed our pass mark (0.2 eV and 25%, with differences under 50% off and 85% right in sign). Trends between faces are barely tested. No measured case had a halogen, a precursor or a large ligand, or was on Mo or a compound.", "In all 26 whole reactions that were checked against tabulated enthalpies (of metal halides, carbonyls and RuO₄), all four methods put the way from the gaseous precursor to the film too far uphill, by a mean 1.6 to 1.9 eV a molecule (47% to 57% of the mean size). Their spread doesn't show this error, and how it's shared among the steps is unknown.", "A random 75 early fragments were searched again, about three times as hard and from another seed. In rev-vdW-DF2 that found a state over 0.1 eV lower (3% of a mean formation energy) in 6 of them, by at most 0.8 eV. The larger ones among them had had about 50 to 65 starts on PET-MAD, where later ones have 112."], "first_starts_that_became_something_else_on_PET-MAD": {"Al(C2H5)(acac)* + C2H5*": 17, "Al(CH3C(O)CC(CH3)O)(C2H5)2* + H*": 2}, "adsorption_energy_eV": {"reaction": "Al(C2H5)2(acac)(g) → Al(C2H5)2(acac)*", "rev-vdW-DF2": -2.15, "r²SCAN+rVV10": -2.64, "optB88-vdW": -1.95, "RPBE": 0.49, "range": "3.13 eV, 173% of their mean size (0.69 eV without RPBE)", "signs": "differ, but only by RPBE's"}, "formation_energy_eV": {"reaction": "Al(solid) + 9 CH4(g) + 2 H2O(g) → Al(C2H5)2(acac)* + 11.5 H2(g)", "rev-vdW-DF2": 4.09, "r²SCAN+rVV10": 4.5, "optB88-vdW": 3.89, "RPBE": 8.21, "range": "4.32 eV, 84% of their mean size (0.61 eV without RPBE)", "signs": "agree"}, "desorption": {"about": "Whole, by detailed balance with an ideal gas, assuming that every collision sticks with no barrier, on 15 sites a nm². It may react sooner. The adsorbate's atoms vibrate harmonically on a rigid slab, with imaginary modes and those under 50 cm⁻¹ raised to that, which understates the entropy of what is loosely bound.", "°C": [200, 300, 400], "rev-vdW-DF2_zero_point_change_on_adsorbing_eV": 0.0, "free_energy_of_adsorption_at_10_Pa_eV": {"rev-vdW-DF2": [-0.44, -0.08, 0.27], "r²SCAN+rVV10": [-0.93, -0.58, -0.22], "optB88-vdW": [-0.24, 0.12, 0.47]}, "log10_rate_constant_per_s": {"rev-vdW-DF2": [-0.9, 3.0, 5.7], "r²SCAN+rVV10": [-6.2, -1.3, 2.0], "optB88-vdW": [1.2, 4.8, 7.2], "range": [7.4, 6.1, 5.2]}, "unbound_at_this_structure_or_too_weakly_bound_for_a_rate_in": ["RPBE"]}, "in_rev-vdW-DF2": {"bonded": "Al to 2 Al and 2 Ir; C to 1 Ir (×4); O to 2 Al and 1 Ir; O to 1 Al", "bonds_to_the_slab_Å": {"Al1–Ir(s)": [2.42, 2.8], "Al1–Al(s)": [2.71, 3.17], "C9–Ir(s)": [2.23], "C20–Ir(s)": [2.14], "O21–Al(s)": [1.97, 2.3], "O21–Ir(s)": [2.23], "C22–Ir(s)": [2.19], "C24–Ir(s)": [2.31], "O29–Al(s)": [1.96]}, "own_bonds_Å": {"Al1–C2": 1.98, "C2–C5": 1.53, "Al1–C9": 2.53, "C9–C12": 1.53, "C16–C20": 1.5, "C20–O21": 1.4, "C20–C22": 1.5, "C22–C24": 1.43, "C24–C25": 1.51, "Al1–O29": 1.88, "C24–O29": 1.4}, "bader_charge_e": -0.57, "bader_charges_e": {"Al1": 2.19, "C2": -0.65, "C5": 0.03, "C9": -0.24, "C12": 0.03, "C16": 0.04, "C20": 0.39, "O21": -1.24, "C22": -0.1, "C24": 0.4, "C25": 0.03, "O29": -1.42}, "work_function_eV": {"clean": 5.18, "with_it": 4.39}, "d_band_centre_of_the_bonded_atoms_when_clean_eV": -1.7, "largest_move_of_a_slab_atom_Å": 0.28, "wavenumbers_cm-1": "47 68 83 90 118 122 143 159 160 186 189 209 224 225 236 243 265 267 283 290 295 309 331 372 413 429 463 510 526 575 584 590 613 642 785 844 885 900 915 925 935 951 987 988 993 1010 1019 1113 1135 1167 1181 1181 1193 1213 1229 1344 1356 1358 1362 1390 1393 1414 1418 1419 1429 1433 1436 1441 1443 1451 2832 2902 2909 2912 2914 2916 2924 2950 2952 2966 2973 2977 2989 2995 2999 3031 3043", "poses_and_their_eV_above_it_on_the_structures_mesh": [["Al to 2 Al and 2 Ir; C to 1 Ir (×4); O to 2 Al and 1 Ir; O to 1 Al", 0.0], ["Al to 2 Al and 1 Ir; C to 1 Al and 1 Ir; H to 1 Al; C to 1 Ir (×3); O to 1 Al (×2)", 0.14], ["H to 1 Ir; C to 1 Ir (×2); O to 1 Al (×2); C to 1 Al and 1 Ir", 0.28], ["H to 1 Ir; C to 1 Al and 1 Ir; O to 1 Al (×2); C to 1 Ir (×2)", 0.29], ["Al to 2 Al and 1 Ir; C to 1 Ir (×4); H to 1 Ir; O to 1 Al (×2)", 0.35]], "structure_Å": "Al1 0.00 0.00 1.93; C2 0.84 -0.31 3.69; H3 0.12 -0.78 4.38; H4 1.03 0.71 4.10; C5 2.16 -1.09 3.68; H6 2.60 -1.19 4.69; H7 2.92 -0.59 3.05; H8 2.04 -2.11 3.28; C9 -1.93 -1.61 2.20; H10 -3.02 -1.73 2.23; H11 -1.81 -0.70 2.83; C12 -1.31 -2.80 2.94; H13 -1.70 -3.75 2.54; H14 -0.21 -2.85 2.85; H15 -1.56 -2.78 4.01; C16 -4.12 1.85 2.98; H17 -3.36 1.10 3.22; H18 -4.27 2.50 3.87; H19 -5.07 1.35 2.74; C20 -3.67 2.69 1.82; O21 -4.67 3.50 1.28; C22 -2.41 3.49 1.94; H23 -2.50 4.41 2.54; C24 -1.15 2.81 2.00; C25 -0.06 3.31 2.92; H26 0.94 2.93 2.63; H27 -0.02 4.41 2.91; H28 -0.27 2.96 3.94; O29 -1.23 1.42 1.92; Al(s) -1.50 1.16 -0.01; Al(s) 1.02 -2.24 -0.06; Ir(s) 1.03 0.37 -0.23; Ir(s) -1.47 -1.44 0.03; Ir(s) -3.88 2.04 -0.21; Al(s) -6.49 2.97 -0.03; Al(s) -4.03 4.83 -0.03; Ir(s) -1.54 3.80 -0.05"}, "run_times": ["a search for a fragment's poses with the learned potential PET-MAD (141 atoms): 1,270 s on 16 vCPUs (AMD EPYC).", "relaxations with a learned potential, and not DFT (141 atoms): 37 s on one shared H100.", "rev-vdW-DF2 relaxation of a slab, 7 runs (112 to 141 atoms): 81 to 713 s each on 16 vCPUs (AMD EPYC, AMD EPYC 9755, Intel Xeon).", "rev-vdW-DF2 single point on a slab, with a search for lower electronic states, 3 runs (112 to 141 atoms): 55 to 884 s each on 16 vCPUs (AMD EPYC, AMD EPYC 9755).", "r²SCAN+rVV10 single point on a slab, with a search for lower electronic states, 2 runs (112 to 141 atoms): 202 to 598 s each on 16 vCPUs (AMD EPYC, AMD EPYC 9755).", "optB88-vdW single point on a slab, with a search for lower electronic states, 2 runs (112 to 141 atoms): 88 to 173 s each on 16 vCPUs (AMD EPYC, AMD EPYC 9755).", "RPBE single point on a slab, with a search for lower electronic states, 2 runs (112 to 141 atoms): 48 to 107 s each on 16 vCPUs (AMD EPYC, AMD EPYC 9755).", "rev-vdW-DF2 force constants of an adsorbate by finite differences in the DFT code, 5 runs (141 atoms): 2,611 to 3,002 s each on 16 vCPUs (AMD EPYC 9755)."]}